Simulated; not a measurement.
{"formula": "NiRhPd2", "space_group": "Cm", "property": "magnetocrystalline anisotropy and orbital moments", "method": {"name": "r²SCAN with spin–orbit coupling, in the projected form, by second variation, summed by tetrahedra, without the spins' canting", "program": "dft", "known_error": "On 20 ferromagnetic metals in our tests, given their measured structures and orders, it had the measured easy direction for 16 and the anisotropy constant within a factor of two for 10, but another order can reverse its sign. r²SCAN has no unique form for spins that can tilt. On 60 random magnets with small cells, in the DFT code but with smearing, older PAW data and coarser k-meshes, the spin–orbit part in its multicollinear form, which we trust less, differed from the projected form's by a median of 21%, and had the other sign for 6."}, "notes": ["Spin–orbit coupling is added to the collinear state by second variation. In r²SCAN the spin moments within atomic spheres are Ni 1.11, Rh 0.93, Pd1 0.38, Pd2 0.34 μB. The magnetic atoms are taken to be those of Ni and Rh.", "The anisotropy field is 2K/M, the magnetic hardness is √(K/μ₀M²), and the bound on the energy product is for a coercivity as large as that field.", "The anisotropy is for 0 K, and includes the dipolar energy. We haven't tested the orbital moments against measurements.", "An element's sites are numbered as they come in the structure.", "The remaining notes are on the crystal's structure and ground state.", "r²SCAN can give a metal moments that are too large, or that the real one lacks, and can choose the wrong order."], "caution": "The crystal's structure or ground state is in some doubt; see the notes after the results.", "values": {"anisotropy_constant_MJ_per_m3": 0.67, "anisotropy_energy_meV_per_magnetic_atom": 0.11, "easy_axis": "[0.85 0 1]", "hard_axis": "b", "direction_is_clear_of_the_k_point_error": true, "anisotropy_field_T": 3.0, "magnetic_hardness_parameter": 1.65, "bound_on_the_energy_product_kJ_per_m3": 61, "spin_magnetisation_T": 0.56, "orbital_moments_μB": {"spins along [0.85 0 1]": {"Ni": 0.089, "Rh": 0.074, "Pd1": 0.042, "Pd2": 0.029}, "spins along [1 0 −4]": {"Ni": 0.074, "Rh": 0.07, "Pd1": 0.038, "Pd2": 0.033}}}, "structure": {"cell": {"a": 8.931, "b": 2.696, "c": 4.665, "beta": 101.17}, "sites": [["Ni", "2a", 0, 0, 0], ["Rh", "2a", 0.2616, 0, 0.7617], ["Pd", "2a", 0.5045, 0, 0.5095], ["Pd", "2a", 0.7458, 0, 0.2446]], "relaxed_in": "r²SCAN", "starting_structure": "a calculated one from the Alexandria database"}, "ground_state": {"method": "r²SCAN", "program": "dft", "energy_above_hull_meV_per_atom": 70, "magnetic_order": "ferromagnetic"}, "notes_on_the_results": {"notes": ["The easiest direction is [0.85 0 1]. Spins along [1 0 −4] cost 0.115 meV per magnetic atom more, and along b, the hardest, 0.480. The barrier between the first two is K = 0.67 MJ/m³, to within about 0.08 from the k-points and how they are summed.", "In meV per magnetic atom, the energy along [1 0 −4] less that along [0.85 0 1] is made of +0.104 from spin–orbit coupling in second variation with smearing, +0.009 from removing the smearing and +0.002 from the dipolar fields between the atoms (without a sample's shape). Half the change in each element's spin–orbit energy is Ni +0.105, Rh +0.060, Pd −0.065. That splits what two elements cause together equally between them, and would add up to the first part if second order were exact.", "Orbital moments are means over a site's atoms, projected on orthogonalised (Löwdin) atomic orbitals, in second variation, and positive where parallel to the atom's spin.", "The dipolar part is summed over the spin density of the run without spin–orbit coupling. It leaves out each atom's field on itself, taking an atom to be all the points that lie nearest to it.", "In its projected form, r²SCAN sees the spin density only along the direction that is being tested, so a tilt of the spins away from that direction has no exchange field. Symmetry lets the spins cant when they lie along some of these directions. The projected form leaves out the energy of that canting, which can exceed the whole anisotropy, and reverse its sign.", "The finest k-mesh has 20,736 points. The directions' energies are summed on it by tetrahedra, which have no smearing but converge more slowly with the k-mesh. The density, the spin and orbital moments and the elements' shares have a Gaussian smearing of 0.1 eV. The PAW data and the cutoff, of 528 eV, are the defaults of the DFT code.", "The remaining notes are on the crystal's structure and ground state.", "The ground state leaves out spin–orbit coupling, which is strong on Rh, and can change or remove the moments, and with them the order and any gap."]}, "run_times": {"this_property": ["r²SCAN single point (4 atoms, 768 k-points, spin-polarised): 46 s on 4 vCPUs (Intel Xeon).", "NumPy and SciPy, dipolar sum over the spin density: 1 s on 4 vCPUs (Intel Xeon).", "r²SCAN single point with force-theorem magnetic anisotropy, continued from the converged state, 2 runs (4 atoms, 768 k-points, spin-polarised): 5.4 min (6,144-point k-mesh for the non-self-consistent bands) and 14 min (20,736-point k-mesh for the non-self-consistent bands) on 4 vCPUs (Intel Xeon).", "Together these used 81 vCPU-minutes."]}}